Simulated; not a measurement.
{"material": "amorphous Sc₀.₈B₀.₂O₁.₅ on GaN", "family": "amorphous insulators on GaN and silicon carbide", "design": {"channel": "GaN", "host": "Sc", "guest": "B", "share": 0.2, "nitrogen": 0}, "what": "one periodic stack of amorphous Sc₀.₈B₀.₂O₁.₅ and GaN(0001), with two interfaces", "formula": "Ga120Sc37B9H18N120O78", "method": "Quenched from the melt with the learned potential PET-MAD, and partly relaxed in r²SCAN with the channel's inner planes held. The barriers use this stack's line-up, HSE06 edges for the channel, and dielectric-dependent PBE0 edges for the vibrating glass. The channel is two mirrored halves, whose backs are capped with hydrogen and face each other across a gap.", "check_against_measurements": {"summary": "Barriers for holes were compared with 18 photoemission values from three groups, mostly of simple oxides on GaN. A change of insulator within one group's values was 0.63 eV off, against 1.03 eV for predicting no change, but among the metal oxides alone it was hardly better than predicting no change. Barriers for electrons failed the same check (1.6 eV off, no better than no change), and oxynitrides, the interface's own dipole and the other properties are unchecked.", "properties": {"barrier for holes": {"bar": "missed, with an error in a change of 0.63 eV, where 0.5 was allowed and predicting no change gives 1.03", "least_change_taken_as_resolved": "0.65 eV"}}, "failed": {"barrier for electrons": "an error in a change of 1.63 eV, against a bar of 0.50 and 1.60 for predicting no change"}}, "known_limit": "Against 12 measured cases on GaN and SiC, ten of this method's conduction edges were within about 0.8 eV, as often high as low. MgO's was about 3 eV too low, and that of an oxide of Al and Ti 1.5 eV too high. So a change in the barrier for electrons between insulators was no better than predicting none.", "caveats": ["By our own rule, a cell is partly crystallised if its cations' strongest Bragg peak is over half a perfect crystal's. Glassy ones have 0.15 to 0.4 of it, and some lie between.", "The hybrid's gaps of these glasses can miss those of real films by about 2 eV either way. Silica's is 9.9 eV against a measured 8.9 (Afanas'ev and Stesmans, 2000), and MgO's barriers on GaN are 2.3 eV for holes and 0.1 for electrons, against a measured 1.2 and 2.8 (Supardan and colleagues, 2019)."], "quench_ps": 13.8, "partly_crystallised": false, "strongest_bragg_peak_of_the_cations": 0.172, "barriers_ev": {"electrons": 1.764, "holes": 1.514}, "r2scan_gap_at_one_k_point_ev": 1.83, "largest_force_left_ev_angstrom": 0.266, "structure_from_learned_potential": {"lattice_angstrom": [[9.567, 5.524, 0.0], [-9.567, 5.524, 0.0], [0.0, 0.0, 46.251]], "sites_fractional": [["Ga", 0.0016, 0.5009, 0.6079], ["Ga", 0.1672, 0.8351, 0.6079], ["Ga", 0.9986, 0.0081, 0.6068], ["Ga", 0.1673, 0.3346, 0.6073], ["Ga", 0.3346, 0.6699, 0.6055], ["Ga", 0.3282, 0.1607, 0.6049], ["Ga", 0.4973, 0.4989, 0.6073], ["Ga", 0.6651, 0.8336, 0.6064], ["Ga", 0.4999, 0.9998, 0.6063], ["Ga", 0.6627, 0.332, 0.6087], ["Ga", 0.8326, 0.6648, 0.6075], ["Ga", 0.831, 0.1684, 0.6054], ["N", 0.1656, 0.6687, 0.593], ["N", 0.3323, 0.9967, 0.5921], ["N", 0.1653, 0.1687, 0.5919], ["N", 0.3323, 0.5004, 0.5928], ["N", 0.5007, 0.835, 0.5917], ["N", 0.4979, 0.3325, 0.5936], ["N", 0.6656, 0.665, 0.5937], ["N", 0.8301, 0.0001, 0.5922], ["N", 0.6648, 0.1696, 0.5928], ["N", 0.8316, 0.4974, 0.5938], ["N", 0.9996, 0.837, 0.5942], ["N", 0.0011, 0.3347, 0.5932], ["Ga", 0.1663, 0.6671, 0.5508], ["Ga", 0.333, 0.9989, 0.5503], ["Ga", 0.1662, 0.167, 0.5503], ["Ga", 0.333, 0.4997, 0.5507], ["Ga", 0.5002, 0.8338, 0.5502], ["Ga", 0.5005, 0.3336, 0.551], ["Ga", 0.6665, 0.6663, 0.551], ["Ga", 0.833, 0.9997, 0.5504], ["Ga", 0.6663, 0.1674, 0.5507], ["Ga", 0.8331, 0.4992, 0.5513], ["Ga", 0.0002, 0.8339, 0.5514], ["Ga", 0.0007, 0.3339, 0.5508], ["N", 0.0, 0.5, 0.5367], ["N", 0.1667, 0.8333, 0.5367], ["N", 0.0, 0.0, 0.5367], ["N", 0.1667, 0.3333, 0.5367], ["N", 0.3333, 0.6667, 0.5367], ["N", 0.3333, 0.1667, 0.5367], ["N", 0.5, 0.5, 0.5367], ["N", 0.6667, 0.8333, 0.5367], ["N", 0.5, 0.0, 0.5367], ["N", 0.6667, 0.3333, 0.5367], ["N", 0.8333, 0.6667, 0.5367], ["N", 0.8333, 0.1667, 0.5367], ["Ga", 0.0, 0.5, 0.4943], ["Ga", 0.1667, 0.8333, 0.4943], ["Ga", 0.0, 0.0, 0.4943], ["Ga", 0.1667, 0.3333, 0.4943], ["Ga", 0.3333, 0.6667, 0.4943], ["Ga", 0.3333, 0.1667, 0.4943], ["Ga", 0.5, 0.5, 0.4943], ["Ga", 0.6667, 0.8333, 0.4943], ["Ga", 0.5, 0.0, 0.4943], ["Ga", 0.6667, 0.3333, 0.4943], ["Ga", 0.8333, 0.6667, 0.4943], ["Ga", 0.8333, 0.1667, 0.4943], ["N", 0.1667, 0.6667, 0.4805], ["N", 0.3333, 1.0, 0.4805], ["N", 0.1667, 0.1667, 0.4805], ["N", 0.3333, 0.5, 0.4805], ["N", 0.5, 0.8333, 0.4805], ["N", 0.5, 0.3333, 0.4805], ["N", 0.6667, 0.6667, 0.4805], ["N", 0.8333, 1.0, 0.4805], ["N", 0.6667, 0.1667, 0.4805], ["N", 0.8333, 0.5, 0.4805], ["N", 0.0, 0.8333, 0.4805], ["N", 1.0, 0.3333, 0.4805], ["Ga", 0.1667, 0.6667, 0.4382], ["Ga", 0.3333, 1.0, 0.4382], ["Ga", 0.1667, 0.1667, 0.4382], ["Ga", 0.3333, 0.5, 0.4382], ["Ga", 0.5, 0.8333, 0.4382], ["Ga", 0.5, 0.3333, 0.4382], ["Ga", 0.6667, 0.6667, 0.4382], ["Ga", 0.8333, 1.0, 0.4382], ["Ga", 0.6667, 0.1667, 0.4382], ["Ga", 0.8333, 0.5, 0.4382], ["Ga", 0.0, 0.8333, 0.4382], ["Ga", 1.0, 0.3333, 0.4382], ["N", 0.0, 0.5, 0.4243], ["N", 0.1667, 0.8333, 0.4243], ["N", 0.0, 0.0, 0.4243], ["N", 0.1667, 0.3333, 0.4243], ["N", 0.3333, 0.6667, 0.4243], ["N", 0.3333, 0.1667, 0.4243], ["N", 0.5, 0.5, 0.4243], ["N", 0.6667, 0.8333, 0.4243], ["N", 0.5, 0.0, 0.4243], ["N", 0.6667, 0.3333, 0.4243], ["N", 0.8333, 0.6667, 0.4243], ["N", 0.8333, 0.1667, 0.4243], ["Ga", 0.0, 0.5, 0.382], ["Ga", 0.1667, 0.8333, 0.382], ["Ga", 0.0, 0.0, 0.382], ["Ga", 0.1667, 0.3333, 0.382], ["Ga", 0.3333, 0.6667, 0.382], ["Ga", 0.3333, 0.1667, 0.382], ["Ga", 0.5, 0.5, 0.382], ["Ga", 0.6667, 0.8333, 0.382], ["Ga", 0.5, 0.0, 0.382], ["Ga", 0.6667, 0.3333, 0.382], ["Ga", 0.8333, 0.6667, 0.382], ["Ga", 0.8333, 0.1667, 0.382], ["N", 0.1667, 0.6667, 0.3682], ["N", 0.3333, 1.0, 0.3682], ["N", 0.1667, 0.1667, 0.3682], ["N", 0.3333, 0.5, 0.3682], ["N", 0.5, 0.8333, 0.3682], ["N", 0.5, 0.3333, 0.3682], ["N", 0.6667, 0.6667, 0.3682], ["N", 0.8333, 1.0, 0.3682], ["N", 0.6667, 0.1667, 0.3682], ["N", 0.8333, 0.5, 0.3682], ["N", 0.0, 0.8333, 0.3682], ["N", 1.0, 0.3333, 0.3682], ["H", 0.3333, 1.0, 0.3461], ["H", 0.1667, 0.1667, 0.3461], ["H", 0.3333, 0.5, 0.3461], ["H", 0.5, 0.8333, 0.3461], ["H", 0.6667, 0.6667, 0.3461], ["H", 0.6667, 0.1667, 0.3461], ["H", 0.8333, 0.5, 0.3461], ["H", 0.0, 0.8333, 0.3461], ["H", 1.0, 0.3333, 0.3461], ["Ga", 0.0089, 0.5007, 0.9987], ["Ga", 0.1667, 0.8284, 0.9998], ["Ga", 0.9979, 0.0002, 0.9982], ["Ga", 0.1698, 0.3335, 0.9997], ["Ga", 0.3374, 0.6648, 0.9999], ["Ga", 0.333, 0.1598, 0.0], ["Ga", 0.4965, 0.4944, 0.9973], ["Ga", 0.666, 0.8309, 0.0017], ["Ga", 0.5042, 0.9998, 0.0015], ["Ga", 0.6673, 0.3305, 0.9989], ["Ga", 0.8356, 0.6661, 0.0072], ["Ga", 0.8378, 0.1725, 0.0025], ["N", 0.1702, 0.6656, 0.0139], ["N", 0.3335, 0.9953, 0.0141], ["N", 0.1662, 0.1629, 0.0129], ["N", 0.3373, 0.4977, 0.0143], ["N", 0.5005, 0.8315, 0.0149], ["N", 0.5001, 0.3306, 0.0126], ["N", 0.6646, 0.6606, 0.0135], ["N", 0.8344, 0.9998, 0.0139], ["N", 0.669, 0.1699, 0.0154], ["N", 0.8375, 0.4987, 0.0128], ["N", 0.0001, 0.8357, 0.014], ["N", 0.0066, 0.3362, 0.0149], ["Ga", 0.1673, 0.6664, 0.0558], ["Ga", 0.3335, 0.9996, 0.0561], ["Ga", 0.1666, 0.1664, 0.0555], ["Ga", 0.3338, 0.4996, 0.0559], ["Ga", 0.4991, 0.8329, 0.0565], ["Ga", 0.5001, 0.3333, 0.0553], ["Ga", 0.664, 0.6652, 0.0566], ["Ga", 0.8341, 0.0001, 0.0561], ["Ga", 0.6668, 0.1671, 0.0567], ["Ga", 0.8341, 0.4975, 0.0564], ["Ga", 0.002, 0.8359, 0.0567], ["Ga", 0.0017, 0.3342, 0.0564], ["N", 0.0, 0.5, 0.07], ["N", 0.1667, 0.8333, 0.07], ["N", 0.0, 0.0, 0.07], ["N", 0.1667, 0.3333, 0.07], ["N", 0.3333, 0.6667, 0.07], ["N", 0.3333, 0.1667, 0.07], ["N", 0.5, 0.5, 0.07], ["N", 0.6667, 0.8333, 0.07], ["N", 0.5, 0.0, 0.07], ["N", 0.6667, 0.3333, 0.07], ["N", 0.8333, 0.6667, 0.07], ["N", 0.8333, 0.1667, 0.07], ["Ga", 0.0, 0.5, 0.1123], ["Ga", 0.1667, 0.8333, 0.1123], ["Ga", 0.0, 0.0, 0.1123], ["Ga", 0.1667, 0.3333, 0.1123], ["Ga", 0.3333, 0.6667, 0.1123], ["Ga", 0.3333, 0.1667, 0.1123], ["Ga", 0.5, 0.5, 0.1123], ["Ga", 0.6667, 0.8333, 0.1123], ["Ga", 0.5, 0.0, 0.1123], ["Ga", 0.6667, 0.3333, 0.1123], ["Ga", 0.8333, 0.6667, 0.1123], ["Ga", 0.8333, 0.1667, 0.1123], ["N", 0.1667, 0.6667, 0.1261], ["N", 0.3333, 1.0, 0.1261], ["N", 0.1667, 0.1667, 0.1261], ["N", 0.3333, 0.5, 0.1261], ["N", 0.5, 0.8333, 0.1261], ["N", 0.5, 0.3333, 0.1261], ["N", 0.6667, 0.6667, 0.1261], ["N", 0.8333, 1.0, 0.1261], ["N", 0.6667, 0.1667, 0.1261], ["N", 0.8333, 0.5, 0.1261], ["N", 0.0, 0.8333, 0.1261], ["N", 1.0, 0.3333, 0.1261], ["Ga", 0.1667, 0.6667, 0.1685], ["Ga", 0.3333, 1.0, 0.1685], ["Ga", 0.1667, 0.1667, 0.1685], ["Ga", 0.3333, 0.5, 0.1685], ["Ga", 0.5, 0.8333, 0.1685], ["Ga", 0.5, 0.3333, 0.1685], ["Ga", 0.6667, 0.6667, 0.1685], ["Ga", 0.8333, 1.0, 0.1685], ["Ga", 0.6667, 0.1667, 0.1685], ["Ga", 0.8333, 0.5, 0.1685], ["Ga", 0.0, 0.8333, 0.1685], ["Ga", 1.0, 0.3333, 0.1685], ["N", 0.0, 0.5, 0.1823], ["N", 0.1667, 0.8333, 0.1823], ["N", 0.0, 0.0, 0.1823], ["N", 0.1667, 0.3333, 0.1823], ["N", 0.3333, 0.6667, 0.1823], ["N", 0.3333, 0.1667, 0.1823], ["N", 0.5, 0.5, 0.1823], ["N", 0.6667, 0.8333, 0.1823], ["N", 0.5, 0.0, 0.1823], ["N", 0.6667, 0.3333, 0.1823], ["N", 0.8333, 0.6667, 0.1823], ["N", 0.8333, 0.1667, 0.1823], ["Ga", 0.0, 0.5, 0.2246], ["Ga", 0.1667, 0.8333, 0.2246], ["Ga", 0.0, 0.0, 0.2246], ["Ga", 0.1667, 0.3333, 0.2246], ["Ga", 0.3333, 0.6667, 0.2246], ["Ga", 0.3333, 0.1667, 0.2246], ["Ga", 0.5, 0.5, 0.2246], ["Ga", 0.6667, 0.8333, 0.2246], ["Ga", 0.5, 0.0, 0.2246], ["Ga", 0.6667, 0.3333, 0.2246], ["Ga", 0.8333, 0.6667, 0.2246], ["Ga", 0.8333, 0.1667, 0.2246], ["N", 0.1667, 0.6667, 0.2385], ["N", 0.3333, 1.0, 0.2385], ["N", 0.1667, 0.1667, 0.2385], ["N", 0.3333, 0.5, 0.2385], ["N", 0.5, 0.8333, 0.2385], ["N", 0.5, 0.3333, 0.2385], ["N", 0.6667, 0.6667, 0.2385], ["N", 0.8333, 1.0, 0.2385], ["N", 0.6667, 0.1667, 0.2385], ["N", 0.8333, 0.5, 0.2385], ["N", 0.0, 0.8333, 0.2385], ["N", 1.0, 0.3333, 0.2385], ["H", 0.3333, 1.0, 0.2605], ["H", 0.1667, 0.1667, 0.2605], ["H", 0.3333, 0.5, 0.2605], ["H", 0.5, 0.8333, 0.2605], ["H", 0.6667, 0.6667, 0.2605], ["H", 0.6667, 0.1667, 0.2605], ["H", 0.8333, 0.5, 0.2605], ["H", 0.0, 0.8333, 0.2605], ["H", 1.0, 0.3333, 0.2605], ["O", 0.016, 0.5118, 0.6476], ["Sc", 0.176, 0.0268, 0.8422], ["O", 0.5615, 0.0117, 0.7026], ["Sc", 0.1859, 0.6651, 0.671], ["O", 0.8961, 0.0637, 0.9169], ["O", 0.5847, 0.8729, 0.9103], ["Sc", 0.6703, 0.0002, 0.668], ["Sc", 0.7021, 0.0114, 0.9441], ["O", 0.4645, 0.4332, 0.7984], ["Sc", 0.3726, 0.2019, 0.7252], ["Sc", 0.4383, 0.816, 0.7194], ["O", 0.1279, 0.1059, 0.9163], ["Sc", 0.0275, 0.2292, 0.8199], ["Sc", 0.0036, 0.8598, 0.789], ["O", 0.4993, 0.489, 0.9566], ["O", 0.0981, 0.0838, 0.8022], ["O", 0.8132, 0.302, 0.6992], ["Sc", 0.8534, 0.3427, 0.9362], ["Sc", 0.2442, 0.4604, 0.7254], ["Sc", 0.0574, 0.2417, 0.8874], ["O", 0.31, 0.1385, 0.6441], ["O", 0.8271, 0.0637, 0.8014], ["O", 0.3291, 0.6195, 0.6988], ["B", 0.9997, 0.053, 0.9311], ["O", 0.0203, 0.6445, 0.6967], ["Sc", 0.1718, 0.7391, 0.8353], ["O", 0.5462, 0.9801, 0.8621], ["O", 0.8572, 0.9098, 0.7678], ["O", 0.8901, 0.3494, 0.7467], ["Sc", 0.5172, 0.1451, 0.9328], ["O", 0.6007, 0.788, 0.7041], ["Sc", 0.7186, 0.0265, 0.8819], ["O", 0.6563, 0.6413, 0.9094], ["B", 0.8713, 0.5944, 0.829], ["O", 0.2049, 0.9176, 0.8102], ["O", 0.4827, 0.236, 0.6856], ["O", 0.1173, 0.8474, 0.7589], ["O", 0.7294, 0.0177, 0.753], ["O", 0.2185, 0.3127, 0.7879], ["O", 0.3435, 0.6772, 0.6451], ["O", 0.8521, 0.6697, 0.6473], ["O", 0.0446, 0.3489, 0.7083], ["O", 0.3307, 0.1406, 0.9596], ["O", 0.8433, 0.1895, 0.9635], ["O", 0.7428, 0.5663, 0.8399], ["Sc", 0.6765, 0.1563, 0.731], ["Sc", 0.9887, 0.4965, 0.7785], ["B", 0.2437, 0.6826, 0.7698], ["O", 0.8257, 0.1621, 0.6452], ["Sc", 0.1965, 0.9671, 0.936], ["O", 0.2952, 0.6912, 0.8557], ["Sc", 0.6876, 0.6754, 0.8681], ["O", 0.6587, 0.2821, 0.8448], ["B", 0.8041, 0.9979, 0.7747], ["O", 0.8431, 0.0535, 0.6959], ["O", 0.3035, 0.3282, 0.7077], ["O", 0.1464, 0.3569, 0.8507], ["O", 0.016, 0.0784, 0.8561], ["O", 0.9271, 0.3412, 0.8062], ["O", 0.6451, 0.8284, 0.6462], ["O", 0.1899, 0.3424, 0.9602], ["Sc", 0.1125, 0.8327, 0.7174], ["Sc", 0.4632, 0.0869, 0.8449], ["O", 0.52, 0.072, 0.8052], ["O", 0.3423, 0.6431, 0.9068], ["Sc", 0.3906, 0.8389, 0.8891], ["O", 0.4812, 0.2973, 0.9141], ["O", 0.2469, 0.382, 0.9045], ["O", 0.6603, 0.8268, 0.9624], ["O", 0.2911, 0.8362, 0.6986], ["B", 0.3636, 0.4286, 0.7814], ["O", 0.2377, 0.0375, 0.7045], ["Sc", 0.734, 0.1779, 0.8176], ["O", 0.3581, 0.8091, 0.7618], ["Sc", 0.5181, 0.6894, 0.9339], ["O", 0.1689, 0.3163, 0.6477], ["O", 0.3574, 0.9702, 0.9162], ["O", 0.4973, 0.134, 0.7465], ["Sc", 0.317, 0.2991, 0.9346], ["O", 0.9972, 0.3767, 0.9037], ["O", 0.6782, 0.3416, 0.9587], ["B", 0.9117, 0.9405, 0.8511], ["O", 0.476, 0.4898, 0.6481], ["O", 0.7792, 0.8879, 0.8618], ["O", 0.1703, 0.8423, 0.6491], ["O", 0.2617, 0.9181, 0.8624], ["O", 0.4946, 0.5368, 0.8573], ["Sc", 0.6441, 0.4669, 0.9274], ["O", 0.1647, 0.5751, 0.7509], ["Sc", 0.9846, 0.1992, 0.6698], ["Sc", 0.8586, 0.5122, 0.6728], ["Sc", 0.5269, 0.3955, 0.8342], ["O", 0.0213, 0.4892, 0.9592], ["O", 0.6944, 0.1555, 0.9137], ["O", 0.3468, 0.6448, 0.9611], ["Sc", 0.3306, 0.3049, 0.6653], ["O", 0.375, 0.509, 0.7592], ["O", 0.3639, 0.201, 0.843], ["O", 0.6773, 0.4596, 0.6935], ["Sc", 0.4923, 0.6618, 0.6679], ["O", 0.186, 0.6537, 0.7971], ["O", 0.9628, 0.5787, 0.8475], ["O", 0.2869, 0.1521, 0.7682], ["O", 0.8498, 0.1972, 0.8563], ["O", 0.9389, 0.8487, 0.7047], ["O", 0.9151, 0.6328, 0.8006], ["Sc", 0.312, 0.526, 0.869], ["O", 0.7924, 0.4469, 0.9056], ["O", 0.6693, 0.3494, 0.6493], ["O", 0.5079, 0.007, 0.646], ["O", 0.5412, 0.024, 0.963], ["O", 0.9551, 0.8579, 0.8378], ["O", 0.9941, 0.9915, 0.9574], ["B", 0.2047, 0.1799, 0.7851], ["Sc", 0.7956, 0.8956, 0.7208], ["Sc", 0.3631, 0.0179, 0.671], ["O", 0.9891, 0.0195, 0.6469], ["Sc", 0.3568, 0.9957, 0.7761], ["O", 0.1334, 0.8165, 0.9616], ["Sc", 0.1863, 0.4985, 0.9356], ["B", 0.9232, 0.3421, 0.7178], ["Sc", 0.988, 0.8548, 0.6631], ["Sc", 0.8505, 0.3866, 0.8709], ["B", 0.6071, 0.3489, 0.676]]}, "structure_after_r2scan": {"lattice_angstrom": [[9.567, 5.524, 0.0], [-9.567, 5.524, 0.0], [0.0, 0.0, 46.251]], "sites_fractional": [["Ga", 0.0, 0.4965, 0.6083], ["Ga", 0.1681, 0.8336, 0.6077], ["Ga", 0.9963, 0.0004, 0.6064], ["Ga", 0.1628, 0.3297, 0.6076], ["Ga", 0.3334, 0.6667, 0.6058], ["Ga", 0.3258, 0.1581, 0.6062], ["Ga", 0.495, 0.4961, 0.6076], ["Ga", 0.6645, 0.8323, 0.6057], ["Ga", 0.4991, 0.9979, 0.6067], ["Ga", 0.6619, 0.3304, 0.608], ["Ga", 0.8331, 0.6649, 0.6064], ["Ga", 0.8288, 0.1646, 0.6047], ["N", 0.1638, 0.6647, 0.5936], ["N", 0.3325, 0.9966, 0.5925], ["N", 0.1638, 0.1659, 0.5924], ["N", 0.3297, 0.4967, 0.5931], ["N", 0.4983, 0.8327, 0.5918], ["N", 0.4957, 0.33, 0.5939], ["N", 0.6637, 0.6624, 0.5936], ["N", 0.8294, 0.9981, 0.5918], ["N", 0.6627, 0.1673, 0.5926], ["N", 0.8318, 0.4955, 0.5939], ["N", 0.0007, 0.8327, 0.593], ["N", 0.999, 0.332, 0.593], ["Ga", 0.166, 0.6666, 0.5511], ["Ga", 0.3332, 0.9992, 0.5506], ["Ga", 0.1662, 0.1669, 0.5506], ["Ga", 0.3327, 0.4992, 0.5509], ["Ga", 0.4998, 0.8336, 0.5503], ["Ga", 0.4997, 0.333, 0.5512], ["Ga", 0.6662, 0.6659, 0.5509], ["Ga", 0.8331, 0.9996, 0.5502], ["Ga", 0.6656, 0.1669, 0.5506], ["Ga", 0.8334, 0.499, 0.5513], ["Ga", 0.0007, 0.8336, 0.5509], ["Ga", 0.0007, 0.3338, 0.5508], ["N", 0.0, 0.5, 0.5367], ["N", 0.1667, 0.8333, 0.5367], ["N", 0.0, 0.0, 0.5367], ["N", 0.1667, 0.3333, 0.5367], ["N", 0.3333, 0.6667, 0.5367], ["N", 0.3333, 0.1667, 0.5367], ["N", 0.5, 0.5, 0.5367], ["N", 0.6667, 0.8333, 0.5367], ["N", 0.5, 0.0, 0.5367], ["N", 0.6667, 0.3333, 0.5367], ["N", 0.8333, 0.6667, 0.5367], ["N", 0.8333, 0.1667, 0.5367], ["Ga", 0.0, 0.5, 0.4943], ["Ga", 0.1667, 0.8333, 0.4943], ["Ga", 0.0, 0.0, 0.4943], ["Ga", 0.1667, 0.3333, 0.4943], ["Ga", 0.3333, 0.6667, 0.4943], ["Ga", 0.3333, 0.1667, 0.4943], ["Ga", 0.5, 0.5, 0.4943], ["Ga", 0.6667, 0.8333, 0.4943], ["Ga", 0.5, 0.0, 0.4943], ["Ga", 0.6667, 0.3333, 0.4943], ["Ga", 0.8333, 0.6667, 0.4943], ["Ga", 0.8333, 0.1667, 0.4943], ["N", 0.1667, 0.6667, 0.4805], ["N", 0.3333, 1.0, 0.4805], ["N", 0.1667, 0.1667, 0.4805], ["N", 0.3333, 0.5, 0.4805], ["N", 0.5, 0.8333, 0.4805], ["N", 0.5, 0.3333, 0.4805], ["N", 0.6667, 0.6667, 0.4805], ["N", 0.8333, 1.0, 0.4805], ["N", 0.6667, 0.1667, 0.4805], ["N", 0.8333, 0.5, 0.4805], ["N", 0.0, 0.8333, 0.4805], ["N", 1.0, 0.3333, 0.4805], ["Ga", 0.1667, 0.6667, 0.4382], ["Ga", 0.3333, 1.0, 0.4382], ["Ga", 0.1667, 0.1667, 0.4382], ["Ga", 0.3333, 0.5, 0.4382], ["Ga", 0.5, 0.8333, 0.4382], ["Ga", 0.5, 0.3333, 0.4382], ["Ga", 0.6667, 0.6667, 0.4382], ["Ga", 0.8333, 1.0, 0.4382], ["Ga", 0.6667, 0.1667, 0.4382], ["Ga", 0.8333, 0.5, 0.4382], ["Ga", 0.0, 0.8333, 0.4382], ["Ga", 1.0, 0.3333, 0.4382], ["N", 0.0, 0.5, 0.4243], ["N", 0.1667, 0.8333, 0.4243], ["N", 0.0, 0.0, 0.4243], ["N", 0.1667, 0.3333, 0.4243], ["N", 0.3333, 0.6667, 0.4243], ["N", 0.3333, 0.1667, 0.4243], ["N", 0.5, 0.5, 0.4243], ["N", 0.6667, 0.8333, 0.4243], ["N", 0.5, 0.0, 0.4243], ["N", 0.6667, 0.3333, 0.4243], ["N", 0.8333, 0.6667, 0.4243], ["N", 0.8333, 0.1667, 0.4243], ["Ga", 0.0, 0.5, 0.382], ["Ga", 0.1667, 0.8333, 0.382], ["Ga", 0.0, 0.0, 0.382], ["Ga", 0.1667, 0.3333, 0.382], ["Ga", 0.3333, 0.6667, 0.382], ["Ga", 0.3333, 0.1667, 0.382], ["Ga", 0.5, 0.5, 0.382], ["Ga", 0.6667, 0.8333, 0.382], ["Ga", 0.5, 0.0, 0.382], ["Ga", 0.6667, 0.3333, 0.382], ["Ga", 0.8333, 0.6667, 0.382], ["Ga", 0.8333, 0.1667, 0.382], ["N", 0.1667, 0.6667, 0.3682], ["N", 0.3333, 1.0, 0.3682], ["N", 0.1667, 0.1667, 0.3682], ["N", 0.3333, 0.5, 0.3682], ["N", 0.5, 0.8333, 0.3682], ["N", 0.5, 0.3333, 0.3682], ["N", 0.6667, 0.6667, 0.3682], ["N", 0.8333, 1.0, 0.3682], ["N", 0.6667, 0.1667, 0.3682], ["N", 0.8333, 0.5, 0.3682], ["N", 0.0, 0.8333, 0.3682], ["N", 1.0, 0.3333, 0.3682], ["H", 0.3333, 1.0, 0.3461], ["H", 0.1667, 0.1667, 0.3461], ["H", 0.3333, 0.5, 0.3461], ["H", 0.5, 0.8333, 0.3461], ["H", 0.6667, 0.6667, 0.3461], ["H", 0.6667, 0.1667, 0.3461], ["H", 0.8333, 0.5, 0.3461], ["H", 0.0, 0.8333, 0.3461], ["H", 1.0, 0.3333, 0.3461], ["Ga", 0.0087, 0.5024, 0.9991], ["Ga", 0.1674, 0.8309, 0.9992], ["Ga", 0.9986, 0.0024, 0.9976], ["Ga", 0.1698, 0.3356, 0.9992], ["Ga", 0.3375, 0.6664, 0.0003], ["Ga", 0.3336, 0.1623, 0.9996], ["Ga", 0.4964, 0.4964, 0.9973], ["Ga", 0.6664, 0.8336, 0.0011], ["Ga", 0.5044, 0.0011, 0.0006], ["Ga", 0.6671, 0.3324, 0.9989], ["Ga", 0.8361, 0.6681, 0.0071], ["Ga", 0.8377, 0.174, 0.0022], ["N", 0.1703, 0.6681, 0.0139], ["N", 0.3345, 0.9978, 0.0136], ["N", 0.1666, 0.1648, 0.0125], ["N", 0.337, 0.4989, 0.0143], ["N", 0.5013, 0.8339, 0.0148], ["N", 0.5002, 0.3327, 0.0126], ["N", 0.665, 0.6631, 0.0131], ["N", 0.8353, 0.0016, 0.0136], ["N", 0.6685, 0.1709, 0.0151], ["N", 0.8373, 0.5002, 0.013], ["N", 0.001, 0.838, 0.0136], ["N", 0.0068, 0.3375, 0.0148], ["Ga", 0.1675, 0.6669, 0.0558], ["Ga", 0.3339, 0.9999, 0.0558], ["Ga", 0.1666, 0.1668, 0.0553], ["Ga", 0.3336, 0.4995, 0.0559], ["Ga", 0.4993, 0.8334, 0.0564], ["Ga", 0.4998, 0.3334, 0.0553], ["Ga", 0.6639, 0.6655, 0.0565], ["Ga", 0.8343, 0.0005, 0.0559], ["Ga", 0.6665, 0.1671, 0.0565], ["Ga", 0.8339, 0.4977, 0.0564], ["Ga", 0.0023, 0.8365, 0.0565], ["Ga", 0.0018, 0.3343, 0.0563], ["N", 0.0, 0.5, 0.07], ["N", 0.1667, 0.8333, 0.07], ["N", 0.0, 0.0, 0.07], ["N", 0.1667, 0.3333, 0.07], ["N", 0.3333, 0.6667, 0.07], ["N", 0.3333, 0.1667, 0.07], ["N", 0.5, 0.5, 0.07], ["N", 0.6667, 0.8333, 0.07], ["N", 0.5, 0.0, 0.07], ["N", 0.6667, 0.3333, 0.07], ["N", 0.8333, 0.6667, 0.07], ["N", 0.8333, 0.1667, 0.07], ["Ga", 0.0, 0.5, 0.1123], ["Ga", 0.1667, 0.8333, 0.1123], ["Ga", 0.0, 0.0, 0.1123], ["Ga", 0.1667, 0.3333, 0.1123], ["Ga", 0.3333, 0.6667, 0.1123], ["Ga", 0.3333, 0.1667, 0.1123], ["Ga", 0.5, 0.5, 0.1123], ["Ga", 0.6667, 0.8333, 0.1123], ["Ga", 0.5, 0.0, 0.1123], ["Ga", 0.6667, 0.3333, 0.1123], ["Ga", 0.8333, 0.6667, 0.1123], ["Ga", 0.8333, 0.1667, 0.1123], ["N", 0.1667, 0.6667, 0.1261], ["N", 0.3333, 1.0, 0.1261], ["N", 0.1667, 0.1667, 0.1261], ["N", 0.3333, 0.5, 0.1261], ["N", 0.5, 0.8333, 0.1261], ["N", 0.5, 0.3333, 0.1261], ["N", 0.6667, 0.6667, 0.1261], ["N", 0.8333, 1.0, 0.1261], ["N", 0.6667, 0.1667, 0.1261], ["N", 0.8333, 0.5, 0.1261], ["N", 0.0, 0.8333, 0.1261], ["N", 1.0, 0.3333, 0.1261], ["Ga", 0.1667, 0.6667, 0.1685], ["Ga", 0.3333, 1.0, 0.1685], ["Ga", 0.1667, 0.1667, 0.1685], ["Ga", 0.3333, 0.5, 0.1685], ["Ga", 0.5, 0.8333, 0.1685], ["Ga", 0.5, 0.3333, 0.1685], ["Ga", 0.6667, 0.6667, 0.1685], ["Ga", 0.8333, 1.0, 0.1685], ["Ga", 0.6667, 0.1667, 0.1685], ["Ga", 0.8333, 0.5, 0.1685], ["Ga", 0.0, 0.8333, 0.1685], ["Ga", 1.0, 0.3333, 0.1685], ["N", 0.0, 0.5, 0.1823], ["N", 0.1667, 0.8333, 0.1823], ["N", 0.0, 0.0, 0.1823], ["N", 0.1667, 0.3333, 0.1823], ["N", 0.3333, 0.6667, 0.1823], ["N", 0.3333, 0.1667, 0.1823], ["N", 0.5, 0.5, 0.1823], ["N", 0.6667, 0.8333, 0.1823], ["N", 0.5, 0.0, 0.1823], ["N", 0.6667, 0.3333, 0.1823], ["N", 0.8333, 0.6667, 0.1823], ["N", 0.8333, 0.1667, 0.1823], ["Ga", 0.0, 0.5, 0.2246], ["Ga", 0.1667, 0.8333, 0.2246], ["Ga", 0.0, 0.0, 0.2246], ["Ga", 0.1667, 0.3333, 0.2246], ["Ga", 0.3333, 0.6667, 0.2246], ["Ga", 0.3333, 0.1667, 0.2246], ["Ga", 0.5, 0.5, 0.2246], ["Ga", 0.6667, 0.8333, 0.2246], ["Ga", 0.5, 0.0, 0.2246], ["Ga", 0.6667, 0.3333, 0.2246], ["Ga", 0.8333, 0.6667, 0.2246], ["Ga", 0.8333, 0.1667, 0.2246], ["N", 0.1667, 0.6667, 0.2385], ["N", 0.3333, 1.0, 0.2385], ["N", 0.1667, 0.1667, 0.2385], ["N", 0.3333, 0.5, 0.2385], ["N", 0.5, 0.8333, 0.2385], ["N", 0.5, 0.3333, 0.2385], ["N", 0.6667, 0.6667, 0.2385], ["N", 0.8333, 1.0, 0.2385], ["N", 0.6667, 0.1667, 0.2385], ["N", 0.8333, 0.5, 0.2385], ["N", 0.0, 0.8333, 0.2385], ["N", 1.0, 0.3333, 0.2385], ["H", 0.3333, 1.0, 0.2605], ["H", 0.1667, 0.1667, 0.2605], ["H", 0.3333, 0.5, 0.2605], ["H", 0.5, 0.8333, 0.2605], ["H", 0.6667, 0.6667, 0.2605], ["H", 0.6667, 0.1667, 0.2605], ["H", 0.8333, 0.5, 0.2605], ["H", 0.0, 0.8333, 0.2605], ["H", 1.0, 0.3333, 0.2605], ["O", 0.0095, 0.488, 0.6491], ["Sc", 0.1899, 0.0768, 0.8324], ["O", 0.5619, 0.0291, 0.7024], ["Sc", 0.1925, 0.6657, 0.6725], ["O", 0.9014, 0.0787, 0.9164], ["O", 0.5963, 0.8767, 0.9071], ["Sc", 0.6749, 0.0007, 0.6685], ["Sc", 0.7047, 0.0169, 0.9428], ["O", 0.508, 0.4935, 0.7941], ["Sc", 0.3979, 0.227, 0.7254], ["Sc", 0.4504, 0.8283, 0.7207], ["O", 0.1328, 0.1224, 0.9161], ["Sc", 0.0217, 0.2661, 0.8205], ["Sc", 0.9853, 0.8496, 0.7869], ["O", 0.4976, 0.4922, 0.9565], ["O", 0.1404, 0.185, 0.8001], ["O", 0.8412, 0.3378, 0.6977], ["Sc", 0.8538, 0.3486, 0.9366], ["Sc", 0.2705, 0.485, 0.729], ["Sc", 0.0689, 0.2602, 0.8876], ["O", 0.3033, 0.137, 0.6456], ["O", 0.8355, 0.098, 0.801], ["O", 0.3523, 0.6352, 0.6997], ["B", 0.0041, 0.0676, 0.9308], ["O", 0.0202, 0.6697, 0.6924], ["Sc", 0.1751, 0.779, 0.835], ["O", 0.5491, 0.0087, 0.8637], ["O", 0.8758, 0.9454, 0.7681], ["O", 0.9075, 0.3991, 0.7458], ["Sc", 0.5162, 0.1524, 0.9335], ["O", 0.6257, 0.8273, 0.7016], ["Sc", 0.7254, 0.05, 0.8803], ["O", 0.6494, 0.6446, 0.9102], ["B", 0.8763, 0.6281, 0.8352], ["O", 0.1913, 0.9478, 0.8002], ["O", 0.4815, 0.2408, 0.6843], ["O", 0.0284, 0.7457, 0.7577], ["O", 0.7419, 0.0441, 0.7527], ["O", 0.279, 0.3877, 0.7727], ["O", 0.3404, 0.6704, 0.6455], ["O", 0.8543, 0.6681, 0.6459], ["O", 0.075, 0.4167, 0.7085], ["O", 0.3339, 0.1486, 0.959], ["O", 0.8417, 0.1917, 0.9633], ["O", 0.75, 0.6096, 0.8453], ["Sc", 0.6987, 0.1762, 0.7279], ["Sc", 0.0038, 0.555, 0.7761], ["B", 0.2623, 0.7248, 0.7712], ["O", 0.8175, 0.1644, 0.6441], ["Sc", 0.1939, 0.9772, 0.9356], ["O", 0.29, 0.7227, 0.8576], ["Sc", 0.6776, 0.71, 0.8706], ["O", 0.6784, 0.3257, 0.8459], ["B", 0.8174, 0.0291, 0.775], ["O", 0.8552, 0.1011, 0.697], ["O", 0.3146, 0.3446, 0.709], ["O", 0.1457, 0.388, 0.8516], ["O", 0.0303, 0.1108, 0.8541], ["O", 0.9329, 0.3833, 0.8055], ["O", 0.6429, 0.8288, 0.6452], ["O", 0.1887, 0.347, 0.9596], ["Sc", 0.1125, 0.8319, 0.72], ["Sc", 0.4772, 0.1353, 0.8499], ["O", 0.5286, 0.1116, 0.8093], ["O", 0.343, 0.6605, 0.9076], ["Sc", 0.4023, 0.8575, 0.8901], ["O", 0.4841, 0.3042, 0.913], ["O", 0.2571, 0.4016, 0.9042], ["O", 0.6607, 0.8333, 0.9618], ["O", 0.2934, 0.8328, 0.6993], ["B", 0.4239, 0.5053, 0.7743], ["O", 0.264, 0.0407, 0.7126], ["Sc", 0.7425, 0.2218, 0.8168], ["O", 0.367, 0.8549, 0.762], ["Sc", 0.5169, 0.6942, 0.9342], ["O", 0.1519, 0.3135, 0.6484], ["O", 0.3543, 0.9851, 0.9137], ["O", 0.5379, 0.1788, 0.7477], ["Sc", 0.321, 0.3106, 0.934], ["O", 0.0013, 0.388, 0.9045], ["O", 0.675, 0.3439, 0.9587], ["B", 0.9257, 0.9742, 0.8481], ["O", 0.4671, 0.4853, 0.6482], ["O", 0.7955, 0.9191, 0.8603], ["O", 0.1797, 0.8404, 0.6486], ["O", 0.2699, 0.9703, 0.8544], ["O", 0.4926, 0.5735, 0.8552], ["Sc", 0.6457, 0.4739, 0.9272], ["O", 0.196, 0.612, 0.7529], ["Sc", 0.9736, 0.2782, 0.6704], ["Sc", 0.8547, 0.518, 0.6715], ["Sc", 0.5415, 0.4437, 0.832], ["O", 0.0208, 0.4949, 0.9597], ["O", 0.694, 0.1624, 0.914], ["O", 0.3474, 0.6489, 0.9616], ["Sc", 0.3149, 0.3028, 0.6661], ["O", 0.4489, 0.6043, 0.7548], ["O", 0.3837, 0.2487, 0.8389], ["O", 0.6744, 0.4636, 0.6924], ["Sc", 0.4985, 0.6663, 0.6681], ["O", 0.2005, 0.6976, 0.7981], ["O", 0.9706, 0.6183, 0.8535], ["O", 0.3186, 0.1945, 0.7686], ["O", 0.8542, 0.2228, 0.8547], ["O", 0.9607, 0.8805, 0.7066], ["O", 0.9147, 0.6533, 0.8066], ["Sc", 0.3092, 0.553, 0.869], ["O", 0.7987, 0.4589, 0.9073], ["O", 0.6695, 0.3529, 0.6486], ["O", 0.5071, 0.0041, 0.6465], ["O", 0.5375, 0.022, 0.9618], ["O", 0.9687, 0.9019, 0.8312], ["O", 0.9979, 0.9999, 0.9564], ["B", 0.2468, 0.2516, 0.7806], ["Sc", 0.8212, 0.937, 0.72], ["Sc", 0.3706, 0.0199, 0.6728], ["O", 0.9802, 0.9889, 0.6452], ["Sc", 0.395, 0.0508, 0.7772], ["O", 0.1393, 0.8266, 0.9609], ["Sc", 0.1867, 0.5082, 0.936], ["B", 0.9482, 0.3947, 0.7183], ["Sc", 0.996, 0.8475, 0.6643], ["Sc", 0.8654, 0.4156, 0.8717], ["B", 0.6044, 0.3535, 0.6746]]}, "definitions": "The barrier for holes is the channel's valence edge less the insulator's, and that for electrons is the insulator's conduction edge less the channel's. By our own rule, the glass's valence edge passes over one filled level for every 20 anions, which in oxides usually puts it 0.2 to 0.7 eV under the highest, and with nitrogen can put it further. Its conduction edge passes over up to as many empty levels that are spread over fewer than ten atoms.", "run_times": ["r²SCAN and HSE06 on the channel's crystal (4 atoms): 11 s on 16 vCPUs (Intel Xeon).", "melt, quench and vibrations of the glass with PET-MAD, 6 runs (110 atoms): 2,205 to 3,128 s each on 4 vCPUs (AMD EPYC).", "r²SCAN relaxation of the glass in the DFT code, 6 runs (110 atoms): 104 to 653 s each on 16 vCPUs (AMD EPYC, Intel Xeon).", "levels of the glass in the DFT code, once with HSE06 and twice with dielectric-dependent PBE0, 6 runs (110 atoms): 317 to 787 s each on 16 vCPUs (AMD EPYC, Intel Xeon).", "melt and quench of the insulator on the channel with PET-MAD, 10 runs (292 atoms): 1,120 to 2,130 s each on 16 vCPUs (AMD EPYC, Intel Xeon).", "r²SCAN relaxation of the stack in the DFT code, 10 runs (382 atoms): 392 to 1,082 s each on 16 vCPUs (AMD EPYC, Intel Xeon)."]}